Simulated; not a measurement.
{"formula": "AgCuHgSnTe4", "space_group": "I-4", "property": "surface energy and work function", "of": {"face": "(0 0 1)", "terminations": ["half a plane of Te, with AgCu at 1.41 Å beneath it as cut", "half a plane of Te, with HgSn at 1.70 Å beneath it as cut"]}, "method": {"name": "r²SCAN+rVV10 on a slab", "program": "dft", "known_error": "In our r²SCAN tests, work functions were 0.2 eV too low on average and up to 0.7 (37 faces of 16 crystals), and five elements' mean surface energies within 21% of measurement; compounds' are untested."}, "notes": ["The surface stress is rough: in our test on one face of a metal, it went from 0.8 to 1.9 N/m with the mesh and the thickness.", "The cut leaves half of one plane on each side, and a face that ends in a whole plane can have very different values.", "The cut breaks 2.5 Ag–Te (2.76 Å), 2.5 Cu–Te (2.55 Å), 2.5 Hg–Te (2.84 Å) and 2.5 Sn–Te (2.80 Å) bonds per nm², for the two new faces together.", "The slab's two sides differ, so its energy and stress are their means, and any pair of numbers is in the order of the terminations.", "The slab is bare and stoichiometric. A learned potential (PET-OMat) chose its cut and starting positions, from which r²SCAN+rVV10 relaxed it, with its middle held. A reconstruction may have been missed, and no other thickness was tried.", "The values leave out spin–orbit coupling.", "The remaining notes are on the crystal's structure and ground state.", "r²SCAN+rVV10 puts Cu's and Ag's filled d levels too high, so such a compound's gap is typically 0.6 to 1.1 eV too narrow, and can close."], "values": {"mean_surface_energy_J_per_m2": 0.55, "work_function_eV": [5.11, 4.7], "mean_tensile_surface_stress_averaged_over_directions_N_per_m": 0.4, "outer_atoms_move_out_from_slab_middle_A": [{"Te": 0.25}, {"Te": 0.11}]}, "structure": {"cell": {"a": 6.367, "c": 12.411}, "sites": [["Ag", "2a", 0, 0, 0], ["Cu", "2b", 0, 0, 0.5], ["Hg", "2c", 0, 0.5, 0.25], ["Sn", "2d", 0, 0.5, 0.75], ["Te", "8g", 0.2331, 0.2397, 0.6133]], "relaxed_in": "r²SCAN+rVV10", "starting_structure": "a calculated one from the Open Quantum Materials Database", "slab": {"atoms": 48, "thickness_A": 18.6, "surface_cell": {"a": 6.37, "b": 12.73, "gamma": 90.0}}}, "ground_state": {"method": "r²SCAN+rVV10", "program": "dft", "energy_above_hull_meV_per_atom": 10, "magnetic_order": "none"}, "notes_on_the_results": {"notes": ["Relaxing forms new Te–Te bonds of 2.84 Å.", "The slab has a gap of 0.19 eV, at whose middle the Fermi level is taken.", "Another cut of this face gives 0.58 J/m², as the mean of its two sides.", "Another cut of this face gives 0.49 J/m², as the mean of its two sides."]}, "run_times": {"this_property": ["The learned potential PET-OMat, first guess at the structure, which DFT may not use (8 atoms): 8 s on 4 vCPUs (AMD EPYC).", "The learned potential PET-OMat, screening and relaxations of candidate slabs, 3 runs (at most 112 atoms): from 68 s (1 face) to 3.8 min (14 faces) on 16 vCPUs, summing to 6.3 min.", "r²SCAN+rVV10 relaxation in a fixed cell, 7 runs (cell with vacuum): from 79 s (24 atoms, 20 k-points, 5 steps) to 8.9 min (48 atoms, 20 k-points, 12 steps) on 16 vCPUs (AMD EPYC), summing to 31 min.", "r²SCAN+rVV10 single point, 12 runs: from 52 s (8 atoms, 864 k-points) to 4.1 min (48 atoms, 40 k-points, cell with vacuum) on 16 vCPUs (AMD EPYC), summing to 30 min.", "r²SCAN+rVV10 single point with band energies, 4 runs (cell with vacuum): from 2.7 min (24 atoms, 72 k-points, bands at 20 k-points) to 5.4 min (48 atoms, 45 k-points, bands at 17 k-points) on 16 vCPUs (AMD EPYC), summing to 18 min.", "Together these used 23 vCPU-hours.", "These runs were for 7 cuts of its faces together."]}}